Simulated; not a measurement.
{"formula": "ZnTaO3F", "space_group": "P-1", "property": "point defect", "of": {"defect": "F on O's site", "site": ["O", "2i", 0.212, 0.384, 0.9021]}, "method": {"name": "HSE06 supercell at one k-point, with the atoms held where r²SCAN left them after a search in PBEsol, and corrected for its size", "program": "VASP 6.6.1, with our DFT code for the band gap and the permittivities, and pydefect 0.10.1 for the correction"}, "notes": ["The study in r²SCAN has these doubts. A charge more negative than −1 would be unusual for this defect, and isn't counted. Its last electrons may be trapped on the host's atoms beside it. Whether a charge more negative than −1 is stable isn't known, since that turns on an energy that this method can't give. The hybrid ran only on its structures, so a level beside a charge of −2 isn't settled here either.", "Only the nearest neighbours are listed, so longer bonds may be left out.", "In such a compound of Ta, HSE06's gap may be too wide as well as too narrow, and the levels' depths err with it.", "The remaining notes are on the crystal's structure and ground state.", "In a wide-gap oxide of Ti, V, Nb, Ta, Mo or W, the gap in r²SCAN is typically 0 to 15% below the measured edge of absorption, by our tests."], "caution": "Some of these results are doubtful; see the notes after them.", "structure": {"cell": {"a": 3.788, "b": 6.655, "c": 6.503, "alpha": 69.05, "beta": 88.51, "gamma": 87.3}, "sites": [["Zn", "2i", 0.1253, 0.3488, 0.2076], ["Ta", "2i", 0.2494, 0.1603, 0.7856], ["O", "2i", 0.212, 0.384, 0.9021], ["O", "2i", 0.2431, 0.3097, 0.4955], ["O", "2i", 0.2504, 0.9191, 0.1417], ["F", "2i", 0.2679, 0.8665, 0.739]], "relaxed_in": "r²SCAN", "starting_structure": "a calculated one from the Open Quantum Materials Database"}, "values": {"host_band_gap_eV": 5.98, "stable_charges": [1, -1], "further_charges_may_be_stable": true, "transition_levels": [{"charges": "+1/-1", "above_valence_band_eV": 5.0, "below_conduction_band_eV": 0.98}]}, "ground_state": {"method": "r²SCAN", "program": "our DFT code", "energy_above_hull_meV_per_atom": 33, "magnetic_order": "none"}, "notes_on_the_results": {"notes": ["Charges from +1 to −3 were calculated, in a supercell of 72 atoms whose images lie 9.9 Å apart. There, at one mean-value k-point, away from Γ, VASP relaxed 22 defect structures with PBEsol, and then, with r²SCAN, the best at each charge that the defect held. A relaxation stops, often at its first step in the second functional, once it is predicted to gain under 4 meV more in the first or 8 meV in the second, and that gain is counted. One that runs out of steps may have up to 50 meV left. The size correction (after Kumagai and Oba) uses a static permittivity of 8.0 to 17.6 by axis. Of three sites it is on the one that is lowest at a charge of +1, by 0.13 and 0.56 eV in PBEsol. Its other charges were started only there, and on another site its levels may differ.", "VASP then ran HSE06 on five of the defect's structures and on the perfect cell, with the atoms held. Those are the states that were stable in r²SCAN or might become so, and the hybrid hasn't tested any other charge. The valence-band top is the perfect cell's highest level, moved by r²SCAN's step from its k-point to the true top, and the gap of 6.0 eV is HSE06's by our DFT code. These values leave out spin–orbit coupling, which narrows the ground state's gap by 0.02 eV.", "As the Fermi level rises through the gap, the defect's charge seems to go from +1 to −1, then −2. (+1/−1) lies 5.00 eV above the valence-band top and 0.98 eV below the conduction-band bottom. It takes more than one electron at once (negative U), and there the charge 0 lies 0.12 eV higher. (−1/−2) isn't settled, and came out 5.59 eV above the valence-band top and 0.38 eV below the conduction-band bottom.", "Counting from the valence-band top, the study from r²SCAN's energies, in the same gap, has (+1/−1) at 4.88 eV; (−1/−2) at 5.47 eV; (−2/−3) at 5.93 eV. Not all of that study's levels are settled.", "At a charge of +1, it has 1 Ta at 2.01 Å and 1 Zn at 2.05 Å, where O had 1 Ta at 1.90 Å and 2 Zn at 1.94 to 2.06 Å (of which 1 Zn is now 2.69 Å away). At a charge of −1, it has 1 Ta at 1.99 Å and 1 Zn at 2.07 Å, where O had 1 Ta at 1.90 Å and 2 Zn at 1.94 to 2.06 Å (of which 2 Zn are now 2.61 to 2.98 Å away), and lies 1.4 Å off the site. At a charge of −2, with one unpaired electron and 60% of the atoms' spin on one Ta, it has 1 Zn at 2.02 Å, 1 Ta at 2.05 Å and 1 O at 2.45 Å, where O had 1 Ta at 1.90 Å and 2 Zn at 1.94 to 2.06 Å (of which 2 Zn are now 2.60 to 2.97 Å away), and lies 1.5 Å off the site.", "At a charge of −3 at least one starting structure didn't settle, or rearranged the whole cell, and is left out."], "on_the_method": {"known_error": "This sort of defect wasn't checked systematically, but donors' levels deeper than 0.1 eV were 0.3 eV from measured ones on average, and anion vacancies' 0.5 eV."}}, "run_times": {"this_property": ["Our DFT code, r²SCAN single point (12 atoms, 54 k-points): 10 s on 4 vCPUs (AMD EPYC).", "Our DFT code, HSE06 single point with band energies (12 atoms, 45 k-points, bands at 8 k-points): 94 s on 16 vCPUs (AMD EPYC).", "Our DFT code, r²SCAN single point with band energies (12 atoms, 128 k-points, bands at 4 k-points): 14 s on 4 vCPUs (AMD EPYC).", "Our DFT code, r²SCAN DFPT Γ-point phonons, permittivity and Born charges with their ground state (12 atoms, 54 k-points, further k-points of its own for the field's response): 24 s on 16 vCPUs (AMD EPYC).", "pydefect, finite-size charge corrections, 27 runs: 2 to 3 s each on 4 vCPUs, summing to 68 s.", "Its runs, timed or not, include those on the perfect crystal, and the semilocal search for the defect's structures."]}}